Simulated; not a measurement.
{"formula": "Sc4MnAl3", "space_group": "Pmmm", "property": "relaxed structure and formation energy", "method": {"name": "r²SCAN", "program": "dft", "known_error": "On magnetic metals in our tests, it missed measured formation enthalpies by 0.08 eV per atom and volumes by 2% on average. Its competing phases and elements may have used any of our builds. Put on one zero, their energies agreed within 0.13 meV per atom in nine of ten, but about one magnetic run in fifty ended in another state."}, "notes": ["A learned potential took the relaxation's first steps, and DFT finished it. No distortion of lower symmetry was looked for, except any that an order of spins or orbitals brings, so the crystal may be unstable against one.", "The hull is built from a list of measured and predicted phases of these elements, in the same method. Most of those were relaxed by a learned potential and then loosely by DFT, which in a few left the potential's cell as it was.", "In our tests the cohesive energies of 22 transition metals missed by 0.4 eV per atom on average, and a compound carries its elements' errors in proportion.", "The states at the Fermi level are averaged over about 0.1 eV.", "A label such as Sc1 counts that element's sites, in the structure's order.", "The formation energy is relative to hcp Sc (ferromagnetic in r²SCAN, unlike the real metal; the moments lower that metal by about 40 meV per Sc atom), antiferromagnetic δ-Mn (lower in r²SCAN than its usual form) and fcc Al.", "Our list of phases has no other structure of this formula, so none was compared.", "r²SCAN can give a metal moments that are too large, or that the real one lacks, and can choose the wrong order."], "caution": "Some of these results are doubtful; see the notes after them.", "structure": {"cell": {"a": 3.373, "b": 4.789, "c": 9.571}, "sites": [["Sc", "1a", 0, 0, 0], ["Sc", "1c", 0, 0, 0.5], ["Sc", "2r", 0, 0.5, 0.247], ["Mn", "1f", 0.5, 0.5, 0], ["Al", "1h", 0.5, 0.5, 0.5], ["Al", "2s", 0.5, 0, 0.2477]], "relaxed_in": "r²SCAN", "before_relaxation": {"source": "a calculated one from the Alexandria database", "space_group": "Pmmm", "cell": {"a": 3.317, "b": 4.793, "c": 9.511}, "sites": [["Sc", "1a", 0, 0, 0], ["Sc", "1c", 0, 0, 0.5], ["Sc", "2r", 0, 0.5, 0.2391], ["Mn", "1f", 0.5, 0.5, 0], ["Al", "1h", 0.5, 0.5, 0.5], ["Al", "2s", 0.5, 0, 0.2469]]}}, "values": {"formation_energy_eV_per_atom": -0.382, "energy_above_hull_meV_per_atom": 33, "cohesive_energy_eV_per_atom": 4.15, "band_gap_eV": 0.0, "states_at_fermi_level_per_eV_per_atom": 0.58, "unenhanced_sommerfeld_coefficient_mJ_per_K2_per_mol_of_atoms": 1.38, "density_g_per_cm3": 3.39, "volume_Å3_per_atom": 19.32, "magnetic_order": "antiferromagnetic", "kind_of_order_is_decided_in_this_method": false, "net_moment_μB_per_formula_unit": 0.0, "dimensions_of_bonding": 3, "is_polar": false, "nearest_neighbours_Å": {"Sc–Mn": 2.9, "Sc–Al": 2.91}, "neighbours": {"Sc1": "4 Al at 2.91 Å, 4 Mn at 2.93 Å and 6 Sc (4 at 3.36 and 2 at 3.37 Å)", "Sc2": "8 Al (4 at 2.93 and 4 at 2.95 Å) and 6 Sc (2 at 3.37 and 4 at 3.41 Å)", "Sc3": "2 Mn at 2.90 Å, 6 Al (4 at 2.93 and 2 at 2.95 Å) and 6 Sc (2 at 3.36, 2 at 3.37 and 2 at 3.41 Å)", "Mn": "8 Sc (4 at 2.90 and 4 at 2.93 Å), 4 Al at 3.37 Å and 2 Mn at 3.37 Å", "Al1": "8 Sc (4 at 2.93 and 4 at 2.95 Å)", "Al2": "8 Sc (2 at 2.91, 4 at 2.93 and 2 at 2.95 Å), 2 Mn at 3.37 Å and 4 Al (2 at 3.37 and 2 at 3.40 Å)"}, "lowest_mixture_of_other_formulas": [{"formula": "Sc2Al", "space_group": "P6_3/mmc", "share_of_atoms": 0.5, "formation_energy_eV_per_atom": -0.376, "structure_is_from": "the Materials Project"}, {"formula": "Sc6Mn5Al7", "space_group": "P6_3/mcm", "share_of_atoms": 0.375, "formation_energy_eV_per_atom": -0.44, "structure_is_by_analogy": true}, {"formula": "Sc2MnAl3", "space_group": "P6_3/mmc", "share_of_atoms": 0.125, "formation_energy_eV_per_atom": -0.499, "structure_is_by_analogy": true}], "energy_above_that_mixture_meV_per_atom": 33}, "notes_on_the_results": {"notes": ["The magnetic order is undecided, since the lowest states are too close to rank with confidence."]}, "run_times": {"relaxation_and_ground_state": ["The learned potential PET-OMat, first guess at the structure, which DFT may not use (8 atoms): 8 s on 4 vCPUs (AMD EPYC).", "r²SCAN single point, 8 runs (8 atoms, spin-polarised): from 7 s (64 k-points) to 31 s (252 k-points, light settings) on 4 vCPUs, summing to 3.0 min.", "r²SCAN single point, 13 runs (spin-polarised): from 9 s (16 atoms, 120 k-points, light settings) to 41 s (16 atoms, 288 k-points) on 16 vCPUs, summing to 5.2 min.", "r²SCAN relaxation, 2 runs (spin-polarised): 10 s (8 atoms, 252 k-points, 5 steps) and 45 s (16 atoms, 135 k-points, 6 steps) on 16 vCPUs.", "r²SCAN single point with band energies (16 atoms, 288 k-points, bands at 164 k-points, spin-polarised): 31 s on 16 vCPUs (AMD EPYC).", "Together these used 2.0 vCPU-hours."]}}